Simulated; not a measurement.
{"formula": "CsMnP", "space_group": "P4/nmm", "property": "effective masses", "method": {"name": "r²SCAN+rVV10 without spin–orbit coupling or phonons, as the bare bands' conductivity masses, averaged over each edge's carriers at 300 K", "program": "The DFT code and BoltzTraP2 26.3.1", "known_error": "We have no test on magnets, whose masses depend strongly on the functional."}, "notes": ["A carrier's mass is the harmonic mean over directions.", "The distance to the next band is the least at one k-point, among the states within 0.1 eV of the edge.", "Spin–orbit coupling splits a degenerate valence top, and can make the holes' density-of-states mass lighter.", "The moments are held in their order, which a real crystal may have lost at 300 K. Another order, even of nearly the same energy, can halve or double a heavy mass.", "Values are capped at 50 mₑ. A heavier mass is only rough, and the interpolation's noise can make it far too light.", "The magnetic cell is 4 times as large as the crystal's primitive cell. That folds the bands, so the next band can be the same one, brought from another wavevector.", "The remaining notes are on the crystal's structure and ground state.", "Without a U, the gap in r²SCAN+rVV10 of a compound with moments on an open d shell can be several times too narrow.", "r²SCAN+rVV10 can choose the wrong magnetic order, or give one to a crystal that really has none."], "caution": "Some of these results are doubtful; see the notes after them.", "values": {"electron_mass_mₑ": 0.62, "electron_masses_by_direction_mₑ": {"in the ab plane": 0.5, "along c": 1.2}, "electron_density_of_states_mass_mₑ": 0.63, "effective_density_of_conduction_states_at_300_K_per_cm3": 1.3e+19, "distance_to_the_next_conduction_band_of_its_spin_eV": 0.0, "hole_mass_mₑ": 0.9, "hole_masses_by_direction_mₑ": {"in the ab plane": 0.6, "along c": "over 50"}, "hole_density_of_states_mass_mₑ": 2.9, "effective_density_of_valence_states_at_300_K_per_cm3": 1.2e+20, "distance_to_the_next_valence_band_of_its_spin_eV": 0.0}, "structure": {"origin_choice": 2, "cell": {"a": 4.222, "c": 8.854}, "sites": [["Cs", "2c", 0.25, 0.25, 0.3483], ["Mn", "2a", 0.75, 0.25, 0], ["P", "2c", 0.25, 0.25, 0.8519]], "relaxed_in": "r²SCAN+rVV10", "starting_structure": "a measured one from the Crystallography Open Database"}, "ground_state": {"method": "r²SCAN+rVV10", "program": "dft", "energy_above_hull_meV_per_atom": 0, "magnetic_order": "antiferromagnetic"}, "notes_on_the_results": {"notes": ["Holes: 0.60 mₑ in the ab plane and 81 along c, with a harmonic mean of 0.90. Their density-of-states mass, with all bands and valleys, is 2.88 mₑ. Two bands of one spin meet at the edge.", "The gap of these bands, 0.89 eV, is well under HSE06's, 1.54, but HSE06 can overstate the gaps of such compounds, so either may be the nearer."]}, "run_times": {"this_property": ["r²SCAN+rVV10 single point with band energies, 7 runs (24 atoms, 72 k-points, spin-polarised): from 11 s (bands at 1 k-point) to 1.7 min (bands at 320 k-points) on 16 vCPUs (AMD EPYC), summing to 6.7 min.", "BoltzTraP2, band interpolation and Boltzmann transport (24 atoms, 32 bands, 386 irreducible k-points): 12 s on 4 vCPUs (Intel Xeon).", "Together these used 1.8 vCPU-hours."]}}